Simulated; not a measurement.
{"material": "Al₀.₅₆₂₅Ga₀.₄₃₇₅N/GaN on GaN(10−10)", "family": "junctions of wurtzite nitrides and oxides", "design": {"substrate": "GaN", "face": "10-10", "first": "Al0.5625Ga0.4375N", "second": "GaN"}, "junction": "Al₀.₅₆₂₅Ga₀.₄₃₇₅N/GaN on GaN(10−10)", "substrate": "GaN", "face": "10-10", "method": "VASP. Each layer is strained to the substrate's lattice and relaxed in r²SCAN+rVV10. Its band edges are HSE06's, plus the shift that spin–orbit coupling gives the valence edge in r²SCAN. A superlattice of the two, relaxed in r²SCAN, lines them up. An alloy's conduction edge is the centre of its lowest unfolded valley.", "check_against_measurements": {"summary": "Against ten measured wurtzite junctions, all with GaN or ZnO as one side, changes in the barrier for holes were worse than predicting none. That comes from ScAlN on GaN, which missed a second-hand value (Jin et al., 2020, as quoted by Lonergan et al., 2026) by 0.79 eV. Our DFT code gives the same barrier within 0.01, and the cause is unchecked. Scandium was left out of these rules after that was seen. The other nine missed by 0.07 on average, where their measured barriers average only 0.11 and none is over 0.25, so they miss the bar too. Of four barriers for electrons, two came out at about half the measured value, and one at over twice it. Larger barriers are unchecked, and the gaps weren't scored.", "properties": {"barrier for electrons": {"bar": "missed, with only four measured junctions against the six needed, which were 0.18 eV off on barriers that average 0.33", "least_change_taken_as_resolved": "0.35 eV"}, "barrier for holes": {"bar": "missed, with an error in a change of 0.25 eV, or 0.09 without one junction with scandium, where predicting no change has 0.17 and the bar is half of that", "least_change_taken_as_resolved": "0.35 eV"}}, "failed": {"barrier for holes, counting one junction with scandium, which was then left out of the family": "an error in a change of 0.25 eV, against a bar of 0.09 and 0.17 for predicting no change"}}, "limits": "The atoms are at rest and the interfaces abrupt. Each layer is taken as coherent and uniform, whether or not it could be grown so. This method's gaps are mostly too small, by up to about 0.3 eV in cubic III–V compounds, 0.5 in cubic II–VI ones and 0.9 in ZnO, so it can close a narrow gap that is really open. An alloy's small cell can split its top valence bands without any strain, which lifts its valence edge. The small cell also mixes the valleys, so the conduction edge can lie 0.3 eV above the cell's lowest level, and is then uncertain by about 0.1.", "definition": "A barrier is the step in energy that a carrier meets in passing from the first layer into the second, as the mean of the superlattice's two interfaces. For electrons it is the second layer's conduction edge less the first's, and for holes the first layer's valence edge less the second's.", "barriers_eV": {"HSE06": {"electrons": -0.558, "holes": -0.335}, "HSE06 with spin–orbit coupling": {"electrons": -0.558, "holes": -0.337}}, "alignment_as_calculated": "of type I, with both carriers in the second layer, though its smaller barrier is near enough to zero for the method's error to change the type", "first_layer": {"material": "Al0.5625Ga0.4375N", "cell": "one special quasirandom structure of 32 atoms", "unstrained_a_by_Vegards_law_A": 3.137, "mean_strain_in_plane_percent": 1.89, "strain_along_growth_axis_percent": -1.1, "mean_tensile_stress_in_plane_GPa": 7.5, "mean_bond_lengths_A": {"Al–N": 1.909, "Ga–N": 1.96}, "band_gap_eV": {"HSE06": 4.117, "HSE06 with spin–orbit coupling": 4.117}, "HSE06_valleys_above_conduction_edge_eV": {"Γ": [0.0], "U": [1.51, 1.43, 1.51], "K": [1.95], "M": [2.57, 2.23, 2.56]}, "r2SCAN_splitting_of_top_two_valence_bands_by_strain_and_the_cells_low_symmetry_eV": 0.139, "structure_before_relaxing": {"cell_A": [[10.362, 0.0, 0.0], [0.0, 6.364, 0.0], [0.0, -3.182, 5.373]], "symbols": ["Al", "N", "Al", "N", "Ga", "N", "Al", "N", "Al", "N", "Ga", "N", "Ga", "N", "Al", "N", "Ga", "N", "Al", "N", "Al", "N", "Ga", "N", "Al", "N", "Ga", "N", "Al", "N", "Ga", "N"], "positions_A": [[1.295, 0.0, 1.791], [3.238, 0.0, 1.791], [3.886, 1.591, 0.895], [0.648, 1.591, 0.895], [1.295, -1.591, 4.477], [3.238, -1.591, 4.477], [3.886, 0.0, 3.582], [0.648, 0.0, 3.582], [1.295, 3.182, 1.791], [3.238, 3.182, 1.791], [3.886, 4.773, 0.895], [0.648, 4.773, 0.895], [1.295, 1.591, 4.477], [3.238, 1.591, 4.477], [3.886, 3.182, 3.582], [0.648, 3.182, 3.582], [6.476, 0.0, 1.791], [8.419, 0.0, 1.791], [9.067, 1.591, 0.895], [5.829, 1.591, 0.895], [6.476, -1.591, 4.477], [8.419, -1.591, 4.477], [9.067, 0.0, 3.582], [5.829, 0.0, 3.582], [6.476, 3.182, 1.791], [8.419, 3.182, 1.791], [9.067, 4.773, 0.895], [5.829, 4.773, 0.895], [6.476, 1.591, 4.477], [8.419, 1.591, 4.477], [9.067, 3.182, 3.582], [5.829, 3.182, 3.582]]}, "structure_after_relaxing": {"cell_A": [[10.362, 0.0, 0.0], [0.0, 6.364, 0.0], [0.0, -3.182, 5.374]], "symbols": ["Al", "N", "Al", "N", "Ga", "N", "Al", "N", "Al", "N", "Ga", "N", "Ga", "N", "Al", "N", "Ga", "N", "Al", "N", "Al", "N", "Ga", "N", "Al", "N", "Ga", "N", "Al", "N", "Ga", "N"], "positions_A": [[1.299, 0.01, 1.784], [3.228, 0.039, 1.798], [3.882, 1.594, 0.902], [0.634, 1.594, 0.942], [1.32, -1.591, 4.478], [3.307, -1.593, 4.463], [3.893, -0.001, 3.58], [0.669, -0.001, 3.56], [1.301, 3.174, 1.786], [3.223, 3.143, 1.801], [3.886, 4.77, 0.909], [0.698, 4.771, 0.947], [1.322, 1.594, 4.471], [3.296, 1.593, 4.425], [3.902, 3.183, 3.578], [0.66, 3.185, 3.558], [6.47, 0.009, 1.786], [8.439, 0.036, 1.756], [9.063, 1.597, 0.895], [5.797, 1.628, 0.892], [6.444, -1.59, 4.479], [8.373, -1.591, 4.507], [9.058, -0.002, 3.593], [5.812, -0.001, 3.628], [6.462, 3.173, 1.79], [8.38, 3.142, 1.757], [9.067, 4.765, 0.901], [5.861, 4.738, 0.896], [6.445, 1.59, 4.47], [8.36, 1.589, 4.467], [9.047, 3.182, 3.587], [5.832, 3.183, 3.591]]}}, "second_layer": {"material": "GaN", "cell": "four atoms", "unstrained_a_by_Vegards_law_A": 3.182, "mean_strain_in_plane_percent": 0.0, "strain_along_growth_axis_percent": -0.0, "mean_tensile_stress_in_plane_GPa": 0.0, "mean_bond_lengths_A": {"Ga–N": 1.947}, "band_gap_eV": {"HSE06": 3.224, "HSE06 with spin–orbit coupling": 3.222}, "HSE06_valleys_above_conduction_edge_eV": {"Γ": [-0.0], "U": [2.18, 2.18, 2.18], "K": [3.11], "M": [3.15, 3.15, 3.15]}, "r2SCAN_splitting_of_top_two_valence_bands_eV": 0.004, "structure_before_relaxing": {"cell_A": [[5.181, 0.0, 0.0], [0.0, 3.182, 0.0], [0.0, -1.591, 2.756]], "symbols": ["Ga", "N", "Ga", "N"], "positions_A": [[1.295, 0.0, 1.837], [3.238, 0.0, 1.837], [3.886, 1.591, 0.919], [0.648, 1.591, 0.919]]}, "structure_after_relaxing": {"cell_A": [[5.181, 0.0, 0.0], [0.0, 3.182, 0.0], [0.0, -1.591, 2.756]], "symbols": ["Ga", "N", "Ga", "N"], "positions_A": [[1.291, 0.0, 1.837], [3.243, 0.0, 1.837], [3.881, 1.591, 0.919], [0.652, 1.591, 0.919]]}}, "superlattice_before_relaxing": {"cell_A": [[10.362, 0.0, 0.0], [0.0, 6.364, 0.0], [0.0, 0.0, 21.77]], "symbols": ["Al", "N", "Al", "N", "Ga", "N", "Al", "N", "Al", "N", "Ga", "N", "Ga", "N", "Al", "N", "Ga", "N", "Al", "N", "Al", "N", "Ga", "N", "Al", "N", "Ga", "N", "Al", "N", "Ga", "N", "Al", "N", "Al", "N", "Ga", "N", "Al", "N", "Al", "N", "Ga", "N", "Ga", "N", "Al", "N", "Ga", "N", "Al", "N", "Al", "N", "Ga", "N", "Al", "N", "Ga", "N", "Al", "N", "Ga", "N", "Ga", "N", "Ga", "N", "Ga", "N", "Ga", "N", "Ga", "N", "Ga", "N", "Ga", "N", "Ga", "N", "Ga", "N", "Ga", "N", "Ga", "N", "Ga", "N", "Ga", "N", "Ga", "N", "Ga", "N", "Ga", "N", "Ga", "N", "Ga", "N", "Ga", "N", "Ga", "N", "Ga", "N", "Ga", "N", "Ga", "N", "Ga", "N", "Ga", "N", "Ga", "N", "Ga", "N", "Ga", "N", "Ga", "N", "Ga", "N", "Ga", "N", "Ga", "N"], "positions_A": [[1.299, 0.01, 1.784], [3.228, 0.039, 1.798], [3.882, 1.594, 0.902], [0.634, 1.594, 0.942], [1.32, 4.773, 4.478], [3.307, 4.771, 4.463], [3.893, 6.363, 3.58], [0.669, 6.363, 3.56], [1.301, 3.174, 1.786], [3.223, 3.143, 1.801], [3.886, 4.77, 0.909], [0.698, 4.771, 0.947], [1.322, 1.594, 4.471], [3.296, 1.593, 4.425], [3.902, 3.183, 3.578], [0.66, 3.185, 3.558], [6.47, 0.009, 1.786], [8.439, 0.036, 1.756], [9.063, 1.597, 0.895], [5.797, 1.628, 0.892], [6.444, 4.774, 4.479], [8.373, 4.773, 4.507], [9.058, 6.362, 3.593], [5.812, 6.363, 3.628], [6.462, 3.173, 1.79], [8.38, 3.142, 1.757], [9.067, 4.765, 0.901], [5.861, 4.738, 0.896], [6.445, 1.59, 4.47], [8.36, 1.589, 4.467], [9.047, 3.182, 3.587], [5.832, 3.183, 3.591], [1.299, 3.192, 7.157], [3.228, 3.221, 7.171], [3.882, 4.776, 6.276], [0.634, 4.776, 6.316], [1.32, 1.591, 9.851], [3.307, 1.589, 9.837], [3.893, 3.181, 8.953], [0.669, 3.181, 8.934], [1.301, 6.356, 7.159], [3.223, 6.325, 7.175], [3.886, 1.588, 6.283], [0.698, 1.589, 6.32], [1.322, 4.776, 9.844], [3.296, 4.775, 9.798], [3.902, 0.001, 8.951], [0.66, 0.003, 8.932], [6.47, 3.191, 7.159], [8.439, 3.218, 7.13], [9.063, 4.779, 6.269], [5.797, 4.81, 6.265], [6.444, 1.592, 9.852], [8.373, 1.591, 9.881], [9.058, 3.18, 8.966], [5.812, 3.181, 9.002], [6.462, 6.355, 7.164], [8.38, 6.324, 7.131], [9.067, 1.583, 6.275], [5.861, 1.556, 6.27], [6.445, 4.772, 9.844], [8.36, 4.771, 9.841], [9.047, 0.0, 8.96], [5.832, 0.001, 8.965], [1.291, 0.0, 12.584], [3.243, -0.0, 12.584], [3.881, 1.591, 11.666], [0.652, 1.591, 11.666], [1.291, 4.773, 15.34], [3.243, 4.773, 15.34], [3.881, 6.364, 14.421], [0.652, 0.0, 14.421], [1.291, 3.182, 18.096], [3.243, 3.182, 18.096], [3.881, 4.773, 17.177], [0.652, 4.773, 17.177], [1.291, 1.591, 20.851], [3.243, 1.591, 20.851], [3.881, 3.182, 19.933], [0.652, 3.182, 19.933], [1.291, 3.182, 12.584], [3.243, 3.182, 12.584], [3.881, 4.773, 11.666], [0.652, 4.773, 11.666], [1.291, 1.591, 15.34], [3.243, 1.591, 15.34], [3.881, 3.182, 14.421], [0.652, 3.182, 14.421], [1.291, 0.0, 18.096], [3.243, -0.0, 18.096], [3.881, 1.591, 17.177], [0.652, 1.591, 17.177], [1.291, 4.773, 20.851], [3.243, 4.773, 20.851], [3.881, 6.364, 19.933], [0.652, -0.0, 19.933], [6.472, 0.0, 12.584], [8.424, -0.0, 12.584], [9.062, 1.591, 11.666], [5.833, 1.591, 11.666], [6.472, 4.773, 15.34], [8.424, 4.773, 15.34], [9.062, 6.364, 14.421], [5.833, 0.0, 14.421], [6.472, 3.182, 18.096], [8.424, 3.182, 18.096], [9.062, 4.773, 17.177], [5.833, 4.773, 17.177], [6.472, 1.591, 20.851], [8.424, 1.591, 20.851], [9.062, 3.182, 19.933], [5.833, 3.182, 19.933], [6.472, 3.182, 12.584], [8.424, 3.182, 12.584], [9.062, 4.773, 11.666], [5.833, 4.773, 11.666], [6.472, 1.591, 15.34], [8.424, 1.591, 15.34], [9.062, 3.182, 14.421], [5.833, 3.182, 14.421], [6.472, 0.0, 18.096], [8.424, -0.0, 18.096], [9.062, 1.591, 17.177], [5.833, 1.591, 17.177], [6.472, 4.773, 20.851], [8.424, 4.773, 20.851], [9.062, 6.364, 19.933], [5.833, -0.0, 19.933]]}, "superlattice_after_relaxing": {"cell_A": [[10.362, 0.0, 0.0], [0.0, 6.364, 0.0], [0.0, 0.0, 21.77]], "symbols": ["Al", "N", "Al", "N", "Ga", "N", "Al", "N", "Al", "N", "Ga", "N", "Ga", "N", "Al", "N", "Ga", "N", "Al", "N", "Al", "N", "Ga", "N", "Al", "N", "Ga", "N", "Al", "N", "Ga", "N", "Al", "N", "Al", "N", "Ga", "N", "Al", "N", "Al", "N", "Ga", "N", "Ga", "N", "Al", "N", "Ga", "N", "Al", "N", "Al", "N", "Ga", "N", "Al", "N", "Ga", "N", "Al", "N", "Ga", "N", "Ga", "N", "Ga", "N", "Ga", "N", "Ga", "N", "Ga", "N", "Ga", "N", "Ga", "N", "Ga", "N", "Ga", "N", "Ga", "N", "Ga", "N", "Ga", "N", "Ga", "N", "Ga", "N", "Ga", "N", "Ga", "N", "Ga", "N", "Ga", "N", "Ga", "N", "Ga", "N", "Ga", "N", "Ga", "N", "Ga", "N", "Ga", "N", "Ga", "N", "Ga", "N", "Ga", "N", "Ga", "N", "Ga", "N", "Ga", "N", "Ga", "N", "Ga", "N"], "positions_A": [[1.295, 0.009, 1.781], [3.22, 0.038, 1.805], [3.865, 1.595, 0.915], [0.63, 1.594, 0.942], [1.312, 4.772, 4.475], [3.301, 4.771, 4.464], [3.887, 6.363, 3.584], [0.662, 6.363, 3.556], [1.296, 3.174, 1.784], [3.214, 3.144, 1.809], [3.871, 4.77, 0.914], [0.695, 4.771, 0.942], [1.313, 1.593, 4.469], [3.289, 1.593, 4.427], [3.895, 3.184, 3.581], [0.652, 3.184, 3.554], [6.464, 0.008, 1.795], [8.432, 0.037, 1.743], [9.071, 1.598, 0.89], [5.776, 1.63, 0.926], [6.438, 4.773, 4.483], [8.366, 4.773, 4.502], [9.051, 6.362, 3.585], [5.806, 6.363, 3.637], [6.457, 3.173, 1.802], [8.373, 3.143, 1.744], [9.072, 4.766, 0.89], [5.842, 4.736, 0.926], [6.439, 1.591, 4.476], [8.354, 1.59, 4.464], [9.039, 3.183, 3.58], [5.826, 3.183, 3.599], [1.292, 3.193, 7.156], [3.221, 3.224, 7.169], [3.876, 4.776, 6.273], [0.626, 4.776, 6.312], [1.314, 1.589, 9.838], [3.29, 1.588, 9.791], [3.887, 3.187, 8.949], [0.662, 3.183, 8.931], [1.293, 6.354, 7.157], [3.215, 6.321, 7.17], [3.879, 1.589, 6.285], [0.692, 1.589, 6.319], [1.315, 4.775, 9.845], [3.288, 4.775, 9.806], [3.895, -0.006, 8.943], [0.652, -0.002, 8.927], [6.465, 3.191, 7.163], [8.434, 3.222, 7.13], [9.057, 4.779, 6.264], [5.791, 4.808, 6.267], [6.441, 1.586, 9.84], [8.355, 1.59, 9.848], [9.054, 3.187, 8.97], [5.804, 3.183, 9.009], [6.455, 6.353, 7.162], [8.373, 6.322, 7.129], [9.06, 1.584, 6.275], [5.855, 1.556, 6.274], [6.441, 4.777, 9.846], [8.352, 4.772, 9.863], [9.043, -0.007, 8.96], [5.823, -0.002, 8.96], [1.295, 0.001, 12.588], [3.251, 0.001, 12.578], [3.897, 1.59, 11.654], [0.657, 1.59, 11.667], [1.297, 4.773, 15.343], [3.25, 4.773, 15.34], [3.888, 6.364, 14.418], [0.66, -0.0, 14.426], [1.298, 3.181, 18.098], [3.25, 3.179, 18.099], [3.888, 4.773, 17.181], [0.659, 4.774, 17.182], [1.297, 1.592, 20.864], [3.259, 1.592, 20.896], [3.888, 3.175, 19.938], [0.66, 3.179, 19.935], [1.295, 3.181, 12.587], [3.251, 3.18, 12.576], [3.897, 4.774, 11.662], [0.655, 4.773, 11.671], [1.298, 1.591, 15.342], [3.25, 1.591, 15.338], [3.888, 3.182, 14.417], [0.66, 3.182, 14.425], [1.298, 0.002, 18.099], [3.251, 0.003, 18.101], [3.888, 1.591, 17.175], [0.659, 1.591, 17.179], [1.297, 4.773, 20.851], [3.251, 4.773, 20.843], [3.888, 6.372, 19.942], [0.661, 0.004, 19.937], [6.477, 0.0, 12.574], [8.431, 0.001, 12.596], [9.057, 1.59, 11.669], [5.853, 1.588, 11.633], [6.477, 4.773, 15.334], [8.43, 4.773, 15.345], [9.068, 6.364, 14.428], [5.839, -0.0, 14.413], [6.478, 3.181, 18.091], [8.43, 3.179, 18.094], [9.068, 4.774, 17.182], [5.84, 4.774, 17.175], [6.477, 1.597, 20.866], [8.444, 1.592, 20.883], [9.066, 3.175, 19.929], [5.841, 3.179, 19.927], [6.476, 3.181, 12.57], [8.43, 3.18, 12.595], [9.057, 4.773, 11.677], [5.851, 4.776, 11.637], [6.477, 1.591, 15.333], [8.429, 1.591, 15.342], [9.068, 3.182, 14.427], [5.84, 3.182, 14.411], [6.477, 0.002, 18.097], [8.43, 0.003, 18.097], [9.068, 1.591, 17.176], [5.839, 1.59, 17.172], [6.476, 4.769, 20.85], [8.432, 4.773, 20.829], [9.066, 6.372, 19.933], [5.843, 0.005, 19.939]]}, "run_times": ["r²SCAN+rVV10 relaxation of a strained layer in VASP, 2 runs (4 to 32 atoms): 87 to 784 s each on 16 vCPUs (AMD EPYC, Intel Xeon).", "r²SCAN and HSE06 levels of a strained layer in VASP, 2 runs (4 to 32 atoms): 257 to 1,352 s each on 16 vCPUs (AMD EPYC, Intel Xeon).", "r²SCAN levels of a strained layer, without and with spin–orbit coupling, in VASP, 2 runs (4 to 32 atoms): 47 to 595 s each on 16 vCPUs (AMD EPYC, Intel Xeon).", "r²SCAN relaxation of the superlattice in VASP (128 atoms): 1,472 s on 60 vCPUs (AMD EPYC)."]}